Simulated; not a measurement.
{"formula": "Ca2Ta2O7", "space_group": "P2_1", "property": "spin–orbit splittings at the band edges", "method": {"name": "r²SCAN with spin–orbit coupling", "program": "dft", "known_error": "In our tests on 11 semiconductors with no atom heavier than tellurium, r²SCAN's split-off energies were typically 5% under the measured ones (in Carrier and Wei, arXiv:cond-mat/0403409), while its gaps are usually too narrow, and its spin splittings have had only one test against measurement (Sakano et al., arXiv:1205.3005)."}, "notes": ["The bands, and so the gap, were made self-consistent with spin–orbit coupling, with no atom moved.", "Coordinates of k are in the reciprocal axes of the conventional cell.", "The remaining notes are on the crystal's structure and ground state.", "In a wide-gap oxide of Ti, V, Nb, Ta, Mo or W, the gap in r²SCAN is typically 0 to 15% below the measured edge of absorption, by our tests."], "structure": {"cell": {"a": 7.678, "b": 5.482, "c": 13.49, "beta": 98.25}, "sites": [["Ca", "2a", 0.1392, 0, 0.065], ["Ca", "2a", 0.2278, 0.4384, 0.4096], ["Ca", "2a", 0.2825, 0.9236, 0.6229], ["Ca", "2a", 0.3601, 0.4316, 0.9071], ["Ta", "2a", 0.0302, 0.4347, 0.6124], ["Ta", "2a", 0.079, 0.9432, 0.8214], ["Ta", "2a", 0.414, 0.4481, 0.1771], ["Ta", "2a", 0.4739, 0.9346, 0.3864], ["O", "2a", 0.0172, 0.1272, 0.6824], ["O", "2a", 0.0486, 0.7142, 0.5171], ["O", "2a", 0.0752, 0.211, 0.9056], ["O", "2a", 0.1107, 0.6423, 0.7187], ["O", "2a", 0.1337, 0.7209, 0.9249], ["O", "2a", 0.1737, 0.351, 0.1982], ["O", "2a", 0.2234, 0.0062, 0.3932], ["O", "2a", 0.2712, 0.342, 0.5854], ["O", "2a", 0.3264, 0.017, 0.801], ["O", "2a", 0.3686, 0.7379, 0.1128], ["O", "2a", 0.4128, 0.2416, 0.0653], ["O", "2a", 0.428, 0.6215, 0.3205], ["O", "2a", 0.4608, 0.7135, 0.5185], ["O", "2a", 0.5, 0.1372, 0.2783]], "relaxed_in": "r²SCAN", "starting_structure": "a guess, made by putting other elements into another crystal's structure, and relaxing or resizing it with learned potentials"}, "values": {"r²SCAN_gap_without_the_coupling_eV": 3.93, "r²SCAN_gap_with_the_coupling_eV": 3.88, "valence_top_at": "zone-boundary point k = (0, 0, 0.5)", "conduction_bottom_at": "Γ", "valence_spin_splitting_meV": 0, "valence_spin_splitting_coefficient_α_eV_Å": "under 0.05", "conduction_spin_splitting_meV": 0, "conduction_spin_splitting_coefficient_α_eV_Å": 0.13}, "ground_state": {"method": "r²SCAN", "program": "dft", "energy_above_hull_meV_per_atom": 0, "magnetic_order": "none"}, "notes_on_the_results": {"notes": ["Without the coupling, neither edge is a threefold level that lies clear of the other bands, so no split-off energy is given.", "Spins at the valence edge: the band's two branches lie within 1 meV of each other. Near the zone-boundary point k = (0, 0, 0.5) they have no splitting that is linear in k, or one with a coefficient under 0.05 eV Å. The fit gives about 0.017, which is too small to be resolved here.", "Spins at the conduction edge: the band's two branches lie within 1 meV of each other. Near Γ they part by 2αk, with a linear coefficient α of 0.13 eV Å roughly along [1 0 0] and next to nothing across it. The spins keep mostly to one axis, roughly along [0 0 1]. Their component along it makes up 100% of their squared length, with each direction of k weighted by its splitting squared. Rashba's pattern makes up 54% of the spins' squared length, with the same weights."]}, "run_times": {"this_property": ["r²SCAN+SOC single point with band energies (44 atoms, 18 k-points, with a search for the band edges over many further k-points): 6.2 min on 16 vCPUs (AMD EPYC)."]}}